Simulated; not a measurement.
{"formula": "HfZrAu", "space_group": "P4/mmm", "property": "orbital make-up of the electronic states", "method": {"name": "r²SCAN, with Löwdin's projections of the states", "program": "our DFT code", "known_error": "In our tests on 61 crystals, our DFT code and VASP agreed within 0.05 eV on a centre and 1 point on a share nine times in ten, but another choice of orbitals often changes a share by 10 to 60% of itself, and typically moves a centre by 0.1 eV, or by 0.3 for an early metal's d and 0.7 for a metal's p."}, "notes": ["Our DFT code projects the states on free atoms' orbitals, made orthogonal by Löwdin's method, and our own script averages over energy, so counts and shares are approximate.", "A shell's centre is the mean energy of the middle 80% of its filled states, over all its element's atoms, and its marks are the means around their 10% and 90% points. Its count includes its share of the bonds, so a formally empty shell has one too.", "Energies are from the Fermi level, and states are counted down to −12 eV, or −17 for Hf 5d and Zr 4d. A shell may have gaps between its marks, so its centre is a mean and needn't be a level. Weight in a distant band can pull a mark far out, and the centre too.", "Densities of states are of both spins, and are converged to about 5%, except beside narrow peaks and in dips. Those at the Fermi level are averaged over about 0.1 eV, so beside a steep edge they take in its tail.", "The rest of the states lies in shells that aren't named, such as most elements' outer s, or in no orbital, as between the atoms. Most metals' empty p shells aren't projected on, so their neighbours' counts and shares take in part of that weight.", "These states are calculated without spin–orbit coupling, which would split Au 5d and Hf 5d."], "values": {"filled_shells": {"Hf 5d": {"electrons_per_atom": 3.0, "centre_eV": -1.91, "lower_mark_eV": -5.5, "upper_mark_eV": -0.6}, "Zr 4d": {"electrons_per_atom": 3.1, "centre_eV": -1.77, "lower_mark_eV": -5.1, "upper_mark_eV": -0.5}, "Au 5d": {"electrons_per_atom": 9.5, "centre_eV": -5.34, "lower_mark_eV": -6.1, "upper_mark_eV": -3.8}}, "states_at_the_fermi_level_per_eV_per_atom": 0.37, "mean_states_per_eV_per_atom_in_ranges_from_the_fermi_level": {"−1.5 to 0 eV": 0.94, "−0.3 to 0 eV": 0.41, "0 to 0.3 eV": 0.33, "0 to 1.5 eV": 0.85}, "shares_at_the_fermi_level_percent": {"Zr 4d": 31, "Hf 5d": 26, "Au 5d": 4, "the rest": 39}, "states_at_the_fermi_level_per_eV_per_atom_of_its_element": {"Hf 5d": 0.29, "Zr 4d": 0.35, "Au 5d": 0.046}}, "structure": {"cell": {"a": 3.261, "c": 11.69}, "sites": [["Hf", "2g", 0, 0, 0.341], ["Zr", "2h", 0.5, 0.5, 0.1629], ["Au", "1a", 0, 0, 0], ["Au", "1d", 0.5, 0.5, 0.5]], "relaxed_in": "r²SCAN", "starting_structure": "a calculated one from the Open Quantum Materials Database"}, "ground_state": {"method": "r²SCAN", "program": "our DFT code", "energy_above_hull_meV_per_atom": 5, "magnetic_order": "none"}, "notes_on_the_results": {"notes": ["Within 1.5 eV of the Fermi level the density of states, per eV and atom and averaged over about 0.1 eV, is highest (1.35) at +0.60 eV. Within 1.5 eV of the Fermi level it is lowest (0.32) at +0.15 eV.", "The remaining notes are on the crystal's structure and ground state.", "The crystal lies 5 meV per atom above another structure of this formula, one from OQMD in space group I4mm."]}, "run_times": {"this_property": ["Our DFT code, r²SCAN single point with density of states (6 atoms, 363 k-points, 2,400-point k-mesh for the density of states): 39 s on 4 vCPUs (AMD EPYC)."]}}